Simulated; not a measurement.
{"material": "α-FeSi₂ on CdZnTe₂(110)", "family": "semiconductors under one contact", "design": {"semiconductor": "CdZnTe2", "face": "(110)", "contact": "alpha-FeSi2"}, "name": "α-FeSi₂ on CdZnTe₂(110)", "semiconductor": "CdZnTe2", "semiconductor_face": "(110)", "contact": "alpha-FeSi2", "contact_structure": "tetragonal", "contact_space_group": "P4/mmm", "spin": "none, so any magnetic order is left out", "terminating_element": null, "segregated_element": null, "method": "Periodic cells of alternating semiconductor and contact, each with two interfaces and its own orientation of the contact, which takes the strain. The learned potential PET-MAD chose each cell's endings and arrangement. Our DFT code then relaxed all but the semiconductor's middle in r²SCAN (PAW, 480 eV). A barrier joins r²SCAN's Fermi level to the bulk's HSE06 band edges through the electrostatic potential in that middle, with spin–orbit coupling in the valence edge. It and the interface energy are means of the cell's two interfaces. The interface energy is against the bulk semiconductor and the strained contact, whose strain energy is the learned potential's, at the chemical potentials given, which are in the middle of any range that is left free, and against the pure element for any added atoms. That with no reservoir has each cell at the potentials that favour it least, of those that the two crystals allow with the difference between the two mixed elements held as given. A relaxation has settled once its forces are under 0.12 eV/Å and the next step promises under 0.03 eV, or once they are under 0.35 eV/Å and two steps have gained under 0.03 eV.", "check_against_measurements": {"summary": "The calculated electron barriers were compared with 84 published values, for cleanly laid metals and a few silicides on 16 semiconductors, and their difference between two semiconductors under one contact was 0.42 eV off (root mean square), or 0.38 eV without two partly finished cases. Diamond, SiC, GaN and ZnO were then set aside, as their barriers had been 0.6 to 1.2 eV off in separate checks of changing the contact, and on the other eleven it was 0.30 eV off, against 0.58 eV for predicting none, with barriers that were 0.16 eV too low on average, and nearly 0.4 eV on ZnS, ZnTe and CdTe. The difference between two contacts on one III–V crystal was worse than predicting none, and so was that between two nitrides or other such compounds on Si or Ge. On Ge, counting a later comparison, six of the seven contacts that were calculated under 0.35 eV measure 0.49 to 0.60. The ordered alloys, InAs, GaSb, AlSb, AlP, BP, BAs, BeTe, CdSe, the polar faces of CdS, compound contacts on any of these but Si and Ge, hole barriers, interface energies and the effect of changing the face are unchecked.", "properties": {"electron barrier": {"bar": "missed, with an error in a change of 0.42 eV, against a bar of 0.40 and 1.50 for predicting no change, once two partly finished cases are counted", "least_change_taken_as_resolved": "0.45 eV"}}, "failed": {"a barrier's change between two contacts on one III–V crystal": "an error in a change of 0.22 eV, against a bar of 0.40 and 0.17 for predicting no change", "a barrier's change between two nitrides or other such compounds on Si or Ge": "an error in a change of 0.36 eV, against a bar of 0.40 and 0.26 for predicting no change"}}, "notes": ["every interface is clean and at 0 K; the search lets the outer 3 to 4 Å of each crystal mix, which for a reactive metal can take up most or all of the contact, as that may be only 11 Å thick", "the search is short and can miss the lowest arrangement, and the barriers have no image lowering or band bending", "the k-mesh is shifted to leave out the zone's centre, so states at a band's very edge aren't sampled; a negative barrier means that the Fermi level lies in the band, and its size is rough", "VASP supplied the band edges' small steps from the k-mesh to the true extrema, and the spin–orbit shift", "the two mixed elements' chemical potentials differ as the energies of formation of CdTe and ZnTe do, or as nearly as the contact allows", "CdZnTe₂ is an ordered crystal, which stands for the alloy with equal parts", "a parent compound's calculated gap is 0.2 to 0.4 eV too narrow, so this crystal's is probably narrower than the real alloy's"], "electron_barrier_eV": 0.63, "hole_barrier_eV": 0.85, "hse06_band_gap_eV": 1.48, "interface_energy_J_per_m2": 1.72, "interface_energy_with_no_reservoir_J_per_m2": 1.91, "values_are": "means over the cells", "cells_without_a_result": 0, "barrier_standard_error_eV": 0.1, "barrier_standard_error_is": "from these cells' scatter", "chemical_potentials_against_the_elements_eV": {"Cd": -0.56, "Zn": -0.56, "Te": -0.56, "Fe": -0.32, "Si": -0.16}, "cells": [{"contact_face": "(001)", "contact_strains_percent": [2.3, -3.3], "area_angstrom2": 85.5, "formula": "Cd17Fe39Si69Te36Zn18", "electron_barrier_eV": 0.45, "hole_barrier_eV": 1.03, "interface_energy_J_per_m2": 1.78, "k_mesh": [4, 2, 1], "largest_force_eV_per_angstrom": 0.056, "relaxation_settled": true, "thickest_mixed_layer_angstrom": 0.0, "contact_atoms": 108, "contact_atoms_over_3.6_angstrom_from_the_semiconductors": 86, "structure_from_the_learned_potential": {"lattice_angstrom": [[4.468, 6.376, 0.0], [-8.936, 6.376, 0.0], [0.706, -1.838, 42.24]], "species": ["Si", "Si", "Si", "Si", "Si", "Si", "Si", "Si", "Si", "Si", "Si", "Si", "Fe", "Fe", "Fe", "Fe", "Fe", "Fe", "Fe", "Fe", "Fe", "Fe", "Fe", "Fe", "Si", "Si", "Si", "Si", "Si", "Si", "Si", "Si", "Si", "Si", "Si", "Fe", "Zn", "Zn", "Zn", "Te", "Te", "Te", "Te", "Cd", "Te", "Te", "Cd", "Cd", "Zn", "Te", "Zn", "Te", "Zn", "Te", "Te", "Cd", "Te", "Cd", "Te", "Cd", "Zn", "Te", "Zn", "Te", "Zn", "Te", "Te", "Cd", "Te", "Cd", "Te", "Cd", "Zn", "Te", "Zn", "Te", "Zn", "Te", "Te", "Cd", "Te", "Cd", "Te", "Cd", "Zn", "Te", "Zn", "Te", "Zn", "Te", "Te", "Cd", "Te", "Cd", "Te", "Cd", "Te", "Zn", "Te", "Zn", "Zn", "Te", "Te", "Te", "Cd", "Cd", "Te", "Fe", "Fe", "Si", "Si", "Si", "Si", "Si", "Si", "Si", "Si", "Si", "Si", "Fe", "Fe", "Fe", "Fe", "Fe", "Fe", "Fe", "Fe", "Fe", "Fe", "Fe", "Fe", "Si", "Si", "Si", "Si", "Si", "Si", "Si", "Si", "Si", "Si", "Si", "Si", "Si", "Si", "Si", "Si", "Si", "Si", "Si", "Si", "Si", "Si", "Si", "Si", "Fe", "Fe", "Fe", "Fe", "Fe", "Fe", "Fe", "Fe", "Fe", "Fe", "Fe", "Fe", "Si", "Si", "Si", "Si", "Si", "Si", "Si", "Si", "Si", "Si", "Si", "Si"], "cartesian_positions_angstrom": [[-5.96, 7.2, -17.554], [-2.967, 11.448, -17.552], [-4.459, 9.303, -17.552], [0.755, 2.405, -17.523], [3.703, 6.675, -17.523], [2.211, 4.556, -17.519], [-0.709, 9.842, -17.495], [-3.712, 5.596, -17.495], [-2.214, 7.703, -17.496], [1.497, 8.256, -17.486], [-0.006, 6.135, -17.472], [-1.511, 4.016, -17.412], [-4.84, 11.179, -16.267], [-2.606, 9.594, -16.256], [0.395, 4.277, -16.215], [-1.098, 2.104, -16.189], [-5.589, 5.365, -16.197], [-6.315, 9.049, -16.185], [-7.804, 6.914, -16.17], [-4.131, 7.462, -16.157], [-0.341, 7.972, -16.114], [-3.388, 3.745, -16.106], [-1.893, 5.907, -16.108], [1.867, 6.393, -16.067], [0.684, 2.484, -14.829], [-2.252, 7.778, -14.821], [-5.988, 7.237, -14.808], [1.581, 8.325, -14.761], [-4.462, 9.383, -14.759], [-2.982, 11.408, -14.749], [-0.777, 9.886, -14.734], [3.791, 6.587, -14.724], [2.236, 4.51, -14.692], [-0.053, 6.007, -14.669], [-3.697, 5.547, -14.644], [-2.6, 9.516, -13.558], [4.262, 6.446, -12.387], [-4.242, 5.96, -12.298], [-0.025, 6.299, -12.284], [-6.525, 7.456, -12.287], [1.968, 8.04, -12.193], [-2.26, 7.743, -11.854], [-4.528, 11.386, -10.144], [-6.612, 9.506, -10.183], [0.074, 4.846, -10.077], [-4.473, 4.899, -9.904], [-2.227, 3.288, -9.892], [-2.293, 9.712, -9.864], [-4.478, 6.433, -7.743], [-2.222, 7.822, -7.778], [-8.947, 6.37, -7.816], [-6.717, 7.861, -7.879], [0.012, 6.332, -7.83], [2.227, 7.814, -7.806], [-4.468, 4.912, -5.585], [-2.234, 9.564, -5.585], [-4.468, 11.288, -5.585], [2.234, 3.188, -5.585], [0.0, 4.912, -5.585], [-2.234, 3.188, -5.585], [-4.468, 6.376, -3.351], [-2.234, 7.841, -3.351], [-8.936, 6.376, -3.351], [-6.702, 7.841, -3.351], [0.0, 6.376, -3.351], [2.234, 7.841, -3.351], [-4.468, 4.912, -1.117], [-2.234, 9.564, -1.117], [-4.468, 11.288, -1.117], [2.234, 3.188, -1.117], [0.0, 4.912, -1.117], [-2.234, 3.188, -1.117], [-4.468, 6.376, 1.117], [-2.234, 7.841, 1.117], [-8.936, 6.376, 1.117], [-6.702, 7.841, 1.117], [0.0, 6.376, 1.117], [2.234, 7.841, 1.117], [-4.468, 4.912, 3.351], [-2.234, 9.564, 3.351], [-4.468, 11.288, 3.351], [2.234, 3.188, 3.351], [0.0, 4.912, 3.351], [-2.234, 3.188, 3.351], [-4.468, 6.376, 5.585], [-2.234, 7.841, 5.585], [-8.936, 6.376, 5.585], [-6.702, 7.841, 5.585], [0.0, 6.376, 5.585], [2.234, 7.841, 5.585], [-4.411, 4.814, 7.756], [-2.268, 9.66, 7.723], [-4.5, 11.371, 7.85], [2.238, 3.275, 7.7], [-0.028, 4.875, 7.816], [-2.214, 3.026, 8.017], [-2.092, 7.694, 9.754], [-4.453, 6.431, 9.803], [-6.682, 7.807, 9.804], [-0.087, 0.201, 10.017], [0.188, 6.245, 10.106], [2.166, 7.918, 10.566], [-4.191, 11.206, 11.956], [0.016, 4.357, 11.998], [-6.374, 9.399, 12.007], [-2.664, 8.754, 12.154], [-4.126, 5.641, 12.353], [-2.567, 1.937, 13.214], [-3.607, 7.405, 14.274], [0.032, 8.02, 14.47], [2.191, 6.498, 14.462], [-5.89, 8.857, 14.479], [0.622, 4.365, 14.487], [-2.996, 3.733, 14.513], [-0.755, 2.092, 14.508], [-4.431, 11.321, 14.536], [-1.668, 6.041, 14.589], [-2.313, 9.45, 14.599], [-5.251, 5.477, 14.609], [2.551, 4.581, 15.736], [-4.875, 3.491, 15.882], [1.05, 2.492, 15.872], [-2.612, 11.421, 15.904], [0.31, 6.17, 15.921], [-1.17, 4.072, 15.939], [-4.154, 9.342, 15.941], [-2.651, 1.918, 15.976], [4.038, 6.686, 15.983], [-5.586, 7.211, 16.011], [-3.392, 5.606, 16.048], [-1.889, 7.759, 16.093], [-7.481, 6.965, 17.191], [-6.037, 9.107, 17.225], [0.73, 4.297, 17.25], [2.2, 6.407, 17.25], [-4.51, 11.202, 17.251], [-0.772, 2.192, 17.267], [-3.781, 7.5, 17.283], [-2.284, 9.648, 17.302], [-3.018, 3.757, 17.308], [-0.016, 8.03, 17.315], [-5.261, 5.343, 17.313], [-1.513, 5.878, 17.331], [-5.249, 5.35, 19.635], [-3.006, 3.755, 19.641], [-0.779, 2.174, 19.616], [-7.492, 6.959, 19.571], [-2.272, 9.613, 19.632], [-0.021, 8.009, 19.642], [2.198, 6.416, 19.608], [-4.515, 11.206, 19.601], [-3.764, 7.488, 19.617], [-1.507, 5.875, 19.649], [0.713, 4.29, 19.612], [-6.014, 9.092, 19.591], [-4.872, 3.494, 21.022], [-2.633, 1.899, 21.018], [-0.411, 0.313, 20.993], [-7.121, 5.098, 20.992], [-1.893, 7.745, 21.008], [0.349, 6.146, 21.019], [2.564, 4.563, 20.998], [-4.147, 9.35, 20.998], [-3.383, 5.62, 21.008], [-1.145, 4.022, 21.027], [1.073, 2.437, 21.009], [-5.634, 7.224, 20.983], [-5.257, 5.37, 22.362], [-3.008, 3.763, 22.402], [-0.782, 2.171, 22.44], [-7.486, 6.956, 22.377], [-2.279, 9.619, 22.368], [-0.023, 8.009, 22.4], [2.207, 6.42, 22.402], [-4.515, 11.216, 22.378], [-3.769, 7.488, 22.364], [-1.517, 5.886, 22.398], [0.714, 4.296, 22.412], [-6.005, 9.086, 22.38]]}, "structure_relaxed_in_r2scan": {"lattice_angstrom": [[4.468, 6.376, 0.0], [-8.936, 6.376, 0.0], [0.686, -1.825, 42.284]], "species": ["Si", "Si", "Si", "Si", "Si", "Si", "Si", "Si", "Si", "Si", "Si", "Si", "Fe", "Fe", "Fe", "Fe", "Fe", "Fe", "Fe", "Fe", "Fe", "Fe", "Fe", "Fe", "Si", "Si", "Si", "Si", "Si", "Si", "Si", "Si", "Si", "Si", "Si", "Fe", "Zn", "Zn", "Zn", "Te", "Te", "Te", "Te", "Cd", "Te", "Te", "Cd", "Cd", "Zn", "Te", "Zn", "Te", "Zn", "Te", "Te", "Cd", "Te", "Cd", "Te", "Cd", "Zn", "Te", "Zn", "Te", "Zn", "Te", "Te", "Cd", "Te", "Cd", "Te", "Cd", "Zn", "Te", "Zn", "Te", "Zn", "Te", "Te", "Cd", "Te", "Cd", "Te", "Cd", "Zn", "Te", "Zn", "Te", "Zn", "Te", "Te", "Cd", "Te", "Cd", "Te", "Cd", "Te", "Zn", "Te", "Zn", "Zn", "Te", "Te", "Te", "Cd", "Cd", "Te", "Fe", "Fe", "Si", "Si", "Si", "Si", "Si", "Si", "Si", "Si", "Si", "Si", "Fe", "Fe", "Fe", "Fe", "Fe", "Fe", "Fe", "Fe", "Fe", "Fe", "Fe", "Fe", "Si", "Si", "Si", "Si", "Si", "Si", "Si", "Si", "Si", "Si", "Si", "Si", "Si", "Si", "Si", "Si", "Si", "Si", "Si", "Si", "Si", "Si", "Si", "Si", "Fe", "Fe", "Fe", "Fe", "Fe", "Fe", "Fe", "Fe", "Fe", "Fe", "Fe", "Fe", "Si", "Si", "Si", "Si", "Si", "Si", "Si", "Si", "Si", "Si", "Si", "Si"], "cartesian_positions_angstrom": [[-5.946, 7.198, -17.548], [-2.955, 11.432, -17.549], [-4.444, 9.292, -17.543], [0.757, 2.402, -17.526], [3.706, 6.675, -17.514], [2.217, 4.549, -17.522], [-0.705, 9.838, -17.484], [-3.702, 5.598, -17.488], [-2.206, 7.694, -17.491], [1.508, 8.246, -17.473], [0.004, 6.146, -17.475], [-1.494, 4.004, -17.42], [-4.831, 11.16, -16.286], [-2.598, 9.58, -16.239], [0.413, 4.276, -16.227], [-1.074, 2.093, -16.16], [-5.579, 5.36, -16.191], [-6.309, 9.042, -16.208], [-7.789, 6.897, -16.193], [-4.115, 7.463, -16.139], [-0.334, 7.969, -16.106], [-3.378, 3.744, -16.112], [-1.88, 5.9, -16.105], [1.887, 6.374, -16.026], [0.721, 2.493, -14.812], [-2.236, 7.77, -14.809], [-5.988, 7.235, -14.808], [1.558, 8.318, -14.755], [-4.531, 9.421, -14.675], [-2.98, 11.402, -14.786], [-0.751, 9.883, -14.686], [3.822, 6.545, -14.728], [2.242, 4.478, -14.58], [-0.043, 5.988, -14.658], [-3.68, 5.538, -14.642], [-2.619, 9.554, -13.551], [4.18, 6.425, -12.383], [-4.233, 5.877, -12.3], [-0.01, 6.271, -12.283], [-6.548, 7.385, -12.263], [1.944, 8.083, -12.167], [-2.289, 7.713, -11.899], [-4.564, 11.387, -10.116], [-6.613, 9.479, -10.269], [0.088, 4.845, -10.054], [-4.467, 4.882, -9.87], [-2.205, 3.306, -9.849], [-2.314, 9.738, -9.947], [-4.488, 6.455, -7.75], [-2.229, 7.854, -7.817], [-8.934, 6.379, -7.815], [-6.721, 7.885, -7.884], [0.002, 6.344, -7.841], [2.231, 7.809, -7.787], [-4.468, 4.912, -5.585], [-2.234, 9.564, -5.585], [-4.468, 11.288, -5.585], [2.234, 3.188, -5.585], [0.0, 4.912, -5.585], [-2.234, 3.188, -5.585], [-4.468, 6.376, -3.351], [-2.234, 7.841, -3.351], [-8.936, 6.376, -3.351], [-6.702, 7.841, -3.351], [0.0, 6.376, -3.351], [2.234, 7.841, -3.351], [-4.468, 4.912, -1.117], [-2.234, 9.564, -1.117], [-4.468, 11.288, -1.117], [2.234, 3.188, -1.117], [0.0, 4.912, -1.117], [-2.234, 3.188, -1.117], [-4.468, 6.376, 1.117], [-2.234, 7.841, 1.117], [-8.936, 6.376, 1.117], [-6.702, 7.841, 1.117], [0.0, 6.376, 1.117], [2.234, 7.841, 1.117], [-4.468, 4.912, 3.351], [-2.234, 9.564, 3.351], [-4.468, 11.288, 3.351], [2.234, 3.188, 3.351], [0.0, 4.912, 3.351], [-2.234, 3.188, 3.351], [-4.468, 6.376, 5.585], [-2.234, 7.841, 5.585], [-8.936, 6.376, 5.585], [-6.702, 7.841, 5.585], [0.0, 6.376, 5.585], [2.234, 7.841, 5.585], [-4.396, 4.779, 7.712], [-2.281, 9.656, 7.748], [-4.494, 11.377, 7.837], [2.252, 3.274, 7.713], [-0.01, 4.876, 7.811], [-2.181, 3.018, 8.019], [-2.056, 7.674, 9.744], [-4.4, 6.418, 9.737], [-6.644, 7.76, 9.772], [-0.107, 0.231, 10.013], [0.254, 6.228, 10.126], [2.169, 7.952, 10.545], [-4.185, 11.238, 11.953], [0.066, 4.321, 11.969], [-6.327, 9.31, 12.009], [-2.574, 8.79, 12.142], [-4.128, 5.597, 12.345], [-2.531, 1.946, 13.22], [-3.591, 7.387, 14.24], [0.016, 8.007, 14.386], [2.195, 6.498, 14.484], [-5.93, 8.837, 14.483], [0.649, 4.364, 14.493], [-3.04, 3.745, 14.502], [-0.723, 2.075, 14.483], [-4.44, 11.319, 14.556], [-1.663, 6.084, 14.582], [-2.327, 9.428, 14.618], [-5.249, 5.502, 14.624], [2.556, 4.581, 15.762], [-4.895, 3.478, 15.863], [1.036, 2.504, 15.879], [-2.62, 11.419, 15.908], [0.318, 6.178, 15.943], [-1.193, 4.085, 15.881], [-4.166, 9.33, 15.946], [-2.659, 1.926, 15.971], [4.031, 6.694, 15.995], [-5.582, 7.217, 16.036], [-3.4, 5.624, 16.061], [-1.928, 7.753, 16.135], [-7.484, 6.966, 17.213], [-6.049, 9.109, 17.251], [0.708, 4.3, 17.25], [2.201, 6.41, 17.265], [-4.521, 11.198, 17.263], [-0.789, 2.206, 17.262], [-3.799, 7.495, 17.336], [-2.303, 9.655, 17.313], [-3.035, 3.764, 17.297], [-0.03, 8.034, 17.314], [-5.269, 5.33, 17.318], [-1.513, 5.865, 17.334], [-5.26, 5.354, 19.649], [-3.016, 3.762, 19.646], [-0.792, 2.186, 19.625], [-7.497, 6.964, 19.595], [-2.284, 9.621, 19.651], [-0.034, 8.016, 19.651], [2.189, 6.423, 19.624], [-4.52, 11.21, 19.621], [-3.774, 7.496, 19.657], [-1.518, 5.882, 19.659], [0.7, 4.299, 19.623], [-6.019, 9.096, 19.618], [-4.879, 3.501, 21.049], [-2.647, 1.91, 21.035], [-0.42, 0.319, 21.012], [-7.123, 5.101, 21.033], [-1.899, 7.75, 21.034], [0.339, 6.152, 21.037], [2.554, 4.571, 21.026], [-4.154, 9.358, 21.036], [-3.39, 5.622, 21.032], [-1.157, 4.031, 21.052], [1.062, 2.448, 21.037], [-5.641, 7.228, 21.024], [-5.258, 5.368, 22.41], [-3.018, 3.766, 22.443], [-0.789, 2.168, 22.469], [-7.504, 6.963, 22.414], [-2.284, 9.613, 22.412], [-0.032, 8.01, 22.441], [2.197, 6.427, 22.44], [-4.526, 11.22, 22.421], [-3.77, 7.488, 22.409], [-1.523, 5.889, 22.437], [0.702, 4.302, 22.446], [-6.015, 9.092, 22.419]]}}, {"contact_face": "(001)", "contact_strains_percent": [2.6, -3.6], "area_angstrom2": 85.5, "formula": "Cd18Fe36Si65Te37Zn18", "electron_barrier_eV": 0.65, "hole_barrier_eV": 0.82, "interface_energy_J_per_m2": 1.75, "rough_electron_barriers_at_the_semiconductors_upper_and_lower_faces_from_the_field_in_its_middle_eV": [0.58, 0.72], "k_mesh": [4, 2, 1], "largest_force_eV_per_angstrom": 0.076, "relaxation_settled": true, "thickest_mixed_layer_angstrom": 0.0, "contact_atoms": 101, "contact_atoms_over_3.6_angstrom_from_the_semiconductors": 78, "structure_from_the_learned_potential": {"lattice_angstrom": [[4.468, 6.376, 0.0], [-8.936, 6.376, 0.0], [1.143, 1.895, 42.248]], "species": ["Si", "Si", "Si", "Si", "Si", "Si", "Si", "Si", "Si", "Si", "Si", "Si", "Fe", "Fe", "Fe", "Fe", "Fe", "Fe", "Fe", "Fe", "Fe", "Fe", "Fe", "Fe", "Si", "Si", "Si", "Si", "Si", "Si", "Si", "Si", "Zn", "Te", "Te", "Zn", "Te", "Zn", "Te", "Te", "Te", "Cd", "Cd", "Te", "Cd", "Zn", "Te", "Zn", "Te", "Zn", "Te", "Te", "Cd", "Te", "Cd", "Te", "Cd", "Zn", "Te", "Zn", "Te", "Zn", "Te", "Te", "Cd", "Te", "Cd", "Te", "Cd", "Zn", "Te", "Zn", "Te", "Zn", "Te", "Te", "Cd", "Te", "Cd", "Te", "Cd", "Zn", "Te", "Zn", "Te", "Zn", "Te", "Te", "Cd", "Te", "Cd", "Te", "Cd", "Te", "Zn", "Zn", "Zn", "Te", "Te", "Te", "Te", "Te", "Cd", "Cd", "Cd", "Si", "Si", "Si", "Si", "Si", "Si", "Si", "Si", "Si", "Fe", "Fe", "Fe", "Fe", "Fe", "Fe", "Fe", "Fe", "Fe", "Fe", "Fe", "Fe", "Si", "Si", "Si", "Si", "Si", "Si", "Si", "Si", "Si", "Si", "Si", "Si", "Si", "Si", "Si", "Si", "Si", "Si", "Si", "Si", "Si", "Si", "Si", "Si", "Fe", "Fe", "Fe", "Fe", "Fe", "Fe", "Fe", "Fe", "Fe", "Fe", "Fe", "Fe", "Si", "Si", "Si", "Si", "Si", "Si", "Si", "Si", "Si", "Si", "Si", "Si"], "cartesian_positions_angstrom": [[-2.134, 2.953, -17.378], [0.125, 6.111, -17.36], [-8.062, 7.179, -17.355], [0.447, 3.528, -17.352], [-5.453, 7.691, -17.348], [2.74, 6.658, -17.346], [-0.287, 8.818, -17.334], [-2.892, 8.292, -17.332], [-3.225, 10.91, -17.306], [-5.124, 5.062, -17.308], [-2.506, 5.596, -17.31], [-5.806, 10.4, -17.278], [-6.963, 8.773, -16.135], [-1.366, 7.216, -16.11], [1.234, 7.731, -16.087], [-0.634, 1.924, -16.055], [-4.68, 12.024, -16.032], [1.593, 5.079, -16.032], [-3.998, 6.66, -16.014], [-3.637, 3.988, -16.017], [-1.042, 4.54, -15.964], [-4.338, 9.297, -15.915], [-1.774, 9.867, -15.846], [-6.574, 6.122, -15.864], [0.577, 3.525, -14.689], [-0.227, 8.742, -14.658], [-8.091, 7.355, -14.658], [-5.535, 7.848, -14.642], [-2.133, 2.957, -14.643], [-2.817, 8.018, -14.618], [0.04, 6.109, -14.587], [-4.833, 5.143, -14.473], [2.713, 6.603, -14.381], [-3.421, 10.879, -14.149], [-6.588, 7.677, -12.258], [-0.06, 6.608, -12.256], [-2.263, 1.842, -12.255], [-4.654, 5.786, -12.165], [-2.585, 7.624, -12.092], [-4.485, 11.507, -10.198], [0.11, 5.043, -10.088], [-6.555, 9.674, -10.06], [-2.51, 9.605, -9.944], [-4.545, 4.704, -9.832], [-2.083, 3.345, -9.85], [-4.529, 6.395, -7.772], [-2.269, 7.796, -7.811], [-8.925, 6.3, -7.854], [-6.728, 7.877, -7.873], [0.024, 6.403, -7.8], [2.275, 7.836, -7.794], [-4.468, 4.912, -5.585], [-2.234, 9.564, -5.585], [-4.468, 11.288, -5.585], [2.234, 3.188, -5.585], [0.0, 4.912, -5.585], [-2.234, 3.188, -5.585], [-4.468, 6.376, -3.351], [-2.234, 7.841, -3.351], [-8.936, 6.376, -3.351], [-6.702, 7.841, -3.351], [0.0, 6.376, -3.351], [2.234, 7.841, -3.351], [-4.468, 4.912, -1.117], [-2.234, 9.564, -1.117], [-4.468, 11.288, -1.117], [2.234, 3.188, -1.117], [0.0, 4.912, -1.117], [-2.234, 3.188, -1.117], [-4.468, 6.376, 1.117], [-2.234, 7.841, 1.117], [-8.936, 6.376, 1.117], [-6.702, 7.841, 1.117], [0.0, 6.376, 1.117], [2.234, 7.841, 1.117], [-4.468, 4.912, 3.351], [-2.234, 9.564, 3.351], [-4.468, 11.288, 3.351], [2.234, 3.188, 3.351], [0.0, 4.912, 3.351], [-2.234, 3.188, 3.351], [-4.468, 6.376, 5.585], [-2.234, 7.841, 5.585], [-8.936, 6.376, 5.585], [-6.702, 7.841, 5.585], [0.0, 6.376, 5.585], [2.234, 7.841, 5.585], [-4.476, 4.958, 7.867], [-2.206, 9.561, 7.802], [-4.448, 11.251, 7.773], [2.242, 3.167, 7.833], [-0.018, 4.893, 7.817], [-2.268, 3.232, 7.763], [2.184, 7.703, 9.836], [0.02, 0.04, 9.921], [-0.124, 6.402, 10.017], [-4.394, 6.431, 10.107], [-6.666, 7.836, 10.101], [-2.26, 7.968, 10.146], [-4.043, 4.533, 12.084], [-0.241, 4.781, 12.111], [-4.564, 11.448, 12.19], [2.165, 3.264, 12.258], [-2.223, 9.807, 12.286], [-1.925, 2.384, 12.335], [-0.639, 2.166, 14.636], [-3.628, 4.378, 14.662], [-6.511, 6.439, 14.676], [-0.803, 4.983, 14.719], [1.229, 7.942, 14.718], [-6.863, 9.184, 14.755], [-4.753, 12.151, 14.769], [-1.821, 10.112, 14.805], [-3.96, 7.063, 14.815], [-8.058, 7.49, 15.979], [-2.091, 3.29, 16.026], [-2.476, 5.872, 16.038], [-0.193, 9.168, 16.099], [-5.073, 5.378, 16.134], [2.783, 7.0, 16.142], [0.476, 3.737, 16.156], [-2.852, 8.572, 16.144], [0.157, 6.463, 16.14], [-5.814, 10.689, 16.178], [-5.481, 8.008, 16.194], [-3.19, 11.273, 16.205], [-1.335, 7.521, 17.361], [1.621, 5.377, 17.395], [-4.326, 9.636, 17.418], [-0.61, 2.19, 17.424], [1.277, 8.066, 17.429], [-3.561, 4.324, 17.445], [-0.979, 4.874, 17.44], [-3.928, 6.957, 17.449], [-6.58, 6.461, 17.461], [-6.952, 9.1, 17.466], [-1.712, 10.15, 17.466], [-4.709, 12.299, 17.485], [-0.602, 2.184, 19.783], [1.632, 5.375, 19.765], [-0.987, 4.848, 19.783], [-3.581, 4.313, 19.792], [1.257, 8.042, 19.781], [-1.351, 7.504, 19.748], [-3.948, 6.963, 19.788], [-6.569, 6.442, 19.796], [-1.717, 10.154, 19.799], [-4.33, 9.627, 19.777], [-6.939, 9.09, 19.8], [-4.702, 12.29, 19.812], [-2.094, 3.253, 21.177], [0.135, 6.446, 21.15], [-2.47, 5.911, 21.184], [-5.074, 5.38, 21.18], [-0.232, 9.099, 21.194], [-2.834, 8.561, 21.169], [-5.441, 8.03, 21.17], [-8.049, 7.501, 21.201], [-3.21, 11.224, 21.177], [-5.816, 10.691, 21.199], [0.511, 3.785, 21.165], [2.747, 6.973, 21.175], [-0.604, 2.192, 22.566], [1.618, 5.391, 22.554], [-0.974, 4.854, 22.544], [-3.588, 4.326, 22.568], [1.257, 8.03, 22.554], [-1.352, 7.501, 22.578], [-3.962, 6.975, 22.577], [-6.552, 6.437, 22.582], [-1.728, 10.17, 22.567], [-4.315, 9.621, 22.558], [-6.93, 9.092, 22.559], [-4.69, 12.288, 22.6]]}, "structure_relaxed_in_r2scan": {"lattice_angstrom": [[4.468, 6.376, 0.0], [-8.936, 6.376, 0.0], [1.139, 1.905, 42.3]], "species": ["Si", "Si", "Si", "Si", "Si", "Si", "Si", "Si", "Si", "Si", "Si", "Si", "Fe", "Fe", "Fe", "Fe", "Fe", "Fe", "Fe", "Fe", "Fe", "Fe", "Fe", "Fe", "Si", "Si", "Si", "Si", "Si", "Si", "Si", "Si", "Zn", "Te", "Te", "Zn", "Te", "Zn", "Te", "Te", "Te", "Cd", "Cd", "Te", "Cd", "Zn", "Te", "Zn", "Te", "Zn", "Te", "Te", "Cd", "Te", "Cd", "Te", "Cd", "Zn", "Te", "Zn", "Te", "Zn", "Te", "Te", "Cd", "Te", "Cd", "Te", "Cd", "Zn", "Te", "Zn", "Te", "Zn", "Te", "Te", "Cd", "Te", "Cd", "Te", "Cd", "Zn", "Te", "Zn", "Te", "Zn", "Te", "Te", "Cd", "Te", "Cd", "Te", "Cd", "Te", "Zn", "Zn", "Zn", "Te", "Te", "Te", "Te", "Te", "Cd", "Cd", "Cd", "Si", "Si", "Si", "Si", "Si", "Si", "Si", "Si", "Si", "Fe", "Fe", "Fe", "Fe", "Fe", "Fe", "Fe", "Fe", "Fe", "Fe", "Fe", "Fe", "Si", "Si", "Si", "Si", "Si", "Si", "Si", "Si", "Si", "Si", "Si", "Si", "Si", "Si", "Si", "Si", "Si", "Si", "Si", "Si", "Si", "Si", "Si", "Si", "Fe", "Fe", "Fe", "Fe", "Fe", "Fe", "Fe", "Fe", "Fe", "Fe", "Fe", "Fe", "Si", "Si", "Si", "Si", "Si", "Si", "Si", "Si", "Si", "Si", "Si", "Si"], "cartesian_positions_angstrom": [[-2.117, 2.943, -17.384], [0.151, 6.102, -17.356], [-8.052, 7.173, -17.36], [0.457, 3.52, -17.36], [-5.432, 7.693, -17.37], [2.749, 6.665, -17.339], [-0.271, 8.813, -17.343], [-2.884, 8.293, -17.346], [-3.22, 10.916, -17.318], [-5.115, 5.071, -17.322], [-2.498, 5.598, -17.328], [-5.809, 10.4, -17.294], [-6.955, 8.759, -16.154], [-1.357, 7.216, -16.122], [1.242, 7.735, -16.054], [-0.614, 1.921, -16.046], [-4.673, 12.017, -16.024], [1.602, 5.068, -16.009], [-3.99, 6.668, -16.016], [-3.625, 3.985, -16.057], [-1.012, 4.537, -15.975], [-4.327, 9.3, -15.929], [-1.77, 9.866, -15.849], [-6.568, 6.115, -15.858], [0.587, 3.507, -14.692], [-0.23, 8.749, -14.639], [-8.057, 7.353, -14.643], [-5.514, 7.834, -14.666], [-2.136, 2.964, -14.644], [-2.808, 8.017, -14.623], [0.043, 6.138, -14.595], [-4.83, 5.117, -14.496], [2.728, 6.598, -14.364], [-3.445, 10.877, -14.151], [-6.641, 7.678, -12.288], [-0.083, 6.646, -12.272], [-2.237, 1.857, -12.227], [-4.658, 5.705, -12.188], [-2.638, 7.627, -12.072], [-4.491, 11.506, -10.208], [0.091, 5.061, -10.093], [-6.585, 9.696, -10.068], [-2.515, 9.608, -9.941], [-4.561, 4.701, -9.807], [-2.097, 3.365, -9.817], [-4.538, 6.409, -7.776], [-2.276, 7.801, -7.802], [-8.923, 6.294, -7.865], [-6.737, 7.888, -7.876], [0.019, 6.407, -7.806], [2.277, 7.833, -7.781], [-4.468, 4.912, -5.585], [-2.234, 9.564, -5.585], [-4.468, 11.288, -5.585], [2.234, 3.188, -5.585], [0.0, 4.912, -5.585], [-2.234, 3.188, -5.585], [-4.468, 6.376, -3.351], [-2.234, 7.841, -3.351], [-8.936, 6.376, -3.351], [-6.702, 7.841, -3.351], [0.0, 6.376, -3.351], [2.234, 7.841, -3.351], [-4.468, 4.912, -1.117], [-2.234, 9.564, -1.117], [-4.468, 11.288, -1.117], [2.234, 3.188, -1.117], [0.0, 4.912, -1.117], [-2.234, 3.188, -1.117], [-4.468, 6.376, 1.117], [-2.234, 7.841, 1.117], [-8.936, 6.376, 1.117], [-6.702, 7.841, 1.117], [0.0, 6.376, 1.117], [2.234, 7.841, 1.117], [-4.468, 4.912, 3.351], [-2.234, 9.564, 3.351], [-4.468, 11.288, 3.351], [2.234, 3.188, 3.351], [0.0, 4.912, 3.351], [-2.234, 3.188, 3.351], [-4.468, 6.376, 5.585], [-2.234, 7.841, 5.585], [-8.936, 6.376, 5.585], [-6.702, 7.841, 5.585], [0.0, 6.376, 5.585], [2.234, 7.841, 5.585], [-4.478, 4.965, 7.856], [-2.197, 9.553, 7.816], [-4.441, 11.241, 7.755], [2.238, 3.17, 7.838], [-0.014, 4.9, 7.804], [-2.268, 3.25, 7.765], [2.193, 7.708, 9.814], [0.03, 0.049, 9.876], [-0.132, 6.422, 9.999], [-4.399, 6.428, 10.113], [-6.663, 7.842, 10.093], [-2.268, 7.978, 10.153], [-4.022, 4.519, 12.047], [-0.241, 4.818, 12.096], [-4.574, 11.471, 12.161], [2.16, 3.26, 12.257], [-2.219, 9.85, 12.277], [-1.892, 2.315, 12.338], [-0.652, 2.138, 14.644], [-3.617, 4.378, 14.69], [-6.501, 6.414, 14.67], [-0.826, 4.958, 14.719], [1.238, 7.927, 14.706], [-6.865, 9.178, 14.749], [-4.748, 12.149, 14.778], [-1.834, 10.122, 14.807], [-3.969, 7.048, 14.785], [-8.05, 7.48, 15.984], [-2.095, 3.273, 16.038], [-2.481, 5.874, 16.044], [-0.198, 9.158, 16.09], [-5.074, 5.378, 16.155], [2.778, 6.987, 16.153], [0.475, 3.733, 16.122], [-2.86, 8.565, 16.127], [0.164, 6.452, 16.126], [-5.805, 10.668, 16.167], [-5.464, 8.011, 16.186], [-3.197, 11.265, 16.209], [-1.344, 7.512, 17.34], [1.621, 5.36, 17.383], [-4.313, 9.631, 17.417], [-0.605, 2.184, 17.42], [1.272, 8.062, 17.427], [-3.56, 4.31, 17.44], [-0.984, 4.857, 17.427], [-3.933, 6.942, 17.453], [-6.578, 6.462, 17.46], [-6.961, 9.094, 17.449], [-1.714, 10.143, 17.46], [-4.7, 12.304, 17.484], [-0.601, 2.192, 19.787], [1.636, 5.376, 19.759], [-0.986, 4.849, 19.78], [-3.576, 4.316, 19.797], [1.262, 8.046, 19.783], [-1.346, 7.507, 19.744], [-3.947, 6.966, 19.796], [-6.561, 6.446, 19.803], [-1.717, 10.158, 19.802], [-4.326, 9.631, 19.778], [-6.938, 9.096, 19.797], [-4.697, 12.296, 19.813], [-2.091, 3.253, 21.204], [0.138, 6.447, 21.164], [-2.466, 5.912, 21.203], [-5.072, 5.379, 21.204], [-0.229, 9.1, 21.212], [-2.832, 8.565, 21.176], [-5.441, 8.032, 21.184], [-8.047, 7.508, 21.222], [-3.21, 11.227, 21.195], [-5.815, 10.69, 21.21], [0.513, 3.791, 21.178], [2.748, 6.974, 21.192], [-0.6, 2.194, 22.608], [1.623, 5.39, 22.588], [-0.971, 4.854, 22.582], [-3.579, 4.323, 22.606], [1.26, 8.028, 22.596], [-1.349, 7.503, 22.609], [-3.957, 6.975, 22.611], [-6.555, 6.44, 22.615], [-1.725, 10.167, 22.603], [-4.314, 9.621, 22.588], [-6.932, 9.098, 22.596], [-4.698, 12.291, 22.631]]}}, {"contact_face": "(001)", "contact_strains_percent": [5.3, 0.2], "area_angstrom2": 114.0, "formula": "Cd24Fe47Si82Te53Zn27", "electron_barrier_eV": 0.79, "hole_barrier_eV": 0.69, "interface_energy_J_per_m2": 1.63, "rough_electron_barriers_at_the_semiconductors_upper_and_lower_faces_from_the_field_in_its_middle_eV": [0.66, 0.91], "k_mesh": [4, 2, 1], "largest_force_eV_per_angstrom": 0.078, "relaxation_settled": true, "thickest_mixed_layer_angstrom": 1.0, "contact_atoms": 129, "contact_atoms_over_3.6_angstrom_from_the_semiconductors": 90, "structure_from_the_learned_potential": {"lattice_angstrom": [[-8.936, 0.0, 0.0], [-4.468, -12.753, 0.0], [-3.889, -2.315, 44.07]], "species": ["Si", "Si", "Si", "Si", "Si", "Si", "Si", "Si", "Si", "Si", "Si", "Si", "Si", "Si", "Si", "Fe", "Fe", "Fe", "Fe", "Fe", "Fe", "Fe", "Fe", "Fe", "Fe", "Fe", "Fe", "Fe", "Fe", "Fe", "Si", "Si", "Si", "Si", "Si", "Si", "Si", "Si", "Si", "Si", "Si", "Si", "Zn", "Fe", "Te", "Te", "Te", "Zn", "Zn", "Te", "Te", "Te", "Te", "Cd", "Cd", "Te", "Cd", "Cd", "Zn", "Te", "Zn", "Te", "Zn", "Te", "Zn", "Te", "Te", "Cd", "Te", "Cd", "Te", "Cd", "Te", "Cd", "Zn", "Te", "Zn", "Te", "Zn", "Te", "Zn", "Te", "Te", "Cd", "Te", "Cd", "Te", "Cd", "Te", "Cd", "Zn", "Te", "Zn", "Te", "Zn", "Te", "Zn", "Te", "Te", "Cd", "Te", "Cd", "Te", "Cd", "Te", "Cd", "Zn", "Te", "Zn", "Te", "Zn", "Te", "Zn", "Te", "Te", "Cd", "Te", "Cd", "Te", "Cd", "Te", "Cd", "Zn", "Te", "Zn", "Zn", "Te", "Te", "Te", "Zn", "Cd", "Cd", "Te", "Te", "Cd", "Cd", "Te", "Te", "Zn", "Zn", "Te", "Te", "Te", "Te", "Te", "Zn", "Zn", "Fe", "Si", "Si", "Si", "Si", "Si", "Si", "Si", "Si", "Si", "Si", "Fe", "Fe", "Fe", "Fe", "Fe", "Fe", "Fe", "Fe", "Fe", "Fe", "Fe", "Fe", "Fe", "Fe", "Fe", "Si", "Si", "Si", "Si", "Si", "Si", "Si", "Si", "Si", "Si", "Si", "Si", "Si", "Si", "Si", "Si", "Si", "Si", "Si", "Si", "Si", "Si", "Si", "Si", "Si", "Si", "Si", "Si", "Si", "Si", "Fe", "Fe", "Fe", "Fe", "Fe", "Fe", "Fe", "Fe", "Fe", "Fe", "Fe", "Fe", "Fe", "Fe", "Fe", "Si", "Si", "Si", "Si", "Si", "Si", "Si", "Si", "Si", "Si", "Si", "Si", "Si", "Si", "Si"], "cartesian_positions_angstrom": [[-4.837, -4.963, -17.314], [-5.725, -2.333, -17.275], [-2.135, -4.085, -17.27], [-8.386, -11.734, -17.254], [-7.539, -5.806, -17.259], [-8.436, -3.207, -17.248], [-3.057, -1.521, -17.245], [-5.733, -10.9, -17.23], [-3.961, -7.533, -17.224], [-9.331, -9.144, -17.208], [-0.381, -0.712, -17.224], [-12.003, -10.033, -17.206], [-10.179, -6.666, -17.187], [-11.123, -12.588, -17.162], [-6.616, -8.326, -17.144], [-6.621, -4.075, -16.092], [-3.059, -5.787, -16.041], [-3.949, -3.236, -16.041], [-7.53, -10.061, -15.998], [-10.183, -10.865, -15.987], [-12.958, -11.749, -15.96], [-5.712, -6.592, -15.968], [-4.797, -0.677, -15.963], [-9.298, -4.897, -15.939], [-7.525, -1.569, -15.921], [-8.416, -7.439, -15.881], [-6.63, -12.632, -15.882], [-1.286, -2.399, -15.878], [-4.797, -9.209, -15.852], [-11.14, -8.361, -15.82], [-4.843, -4.929, -14.732], [-9.25, -9.163, -14.638], [-8.439, -11.719, -14.616], [-7.434, -5.725, -14.61], [-5.84, -10.808, -14.598], [-5.703, -2.333, -14.599], [-2.272, -4.105, -14.594], [-8.364, -3.25, -14.575], [-11.954, -10.184, -14.553], [-3.113, -1.65, -14.498], [-0.252, -0.685, -14.478], [-4.025, -7.487, -14.468], [-10.254, -6.596, -14.275], [-4.176, -3.425, -13.349], [-6.822, -11.325, -12.246], [-11.541, -11.079, -12.216], [-6.121, -4.872, -12.178], [-4.153, -6.762, -12.157], [-0.126, -0.112, -12.16], [-2.137, -4.89, -12.094], [-4.472, -1.27, -10.209], [-8.956, -7.668, -10.206], [-8.913, -1.501, -9.964], [-6.857, -9.46, -10.015], [-11.054, -9.462, -9.94], [-4.477, -7.925, -9.859], [-6.564, -3.07, -9.907], [-2.353, -3.002, -9.83], [-8.945, -6.468, -7.884], [-11.132, -11.303, -7.808], [-4.495, -6.325, -7.76], [-6.711, -11.283, -7.846], [-4.451, -0.067, -7.864], [-6.735, -4.916, -7.805], [-8.924, 0.045, -7.793], [-2.239, -4.929, -7.8], [-8.936, -7.841, -5.585], [-11.169, -9.564, -5.585], [-4.468, -7.841, -5.585], [-6.702, -9.564, -5.585], [-4.468, -1.464, -5.585], [-6.702, -3.188, -5.585], [-8.936, -1.464, -5.585], [-2.234, -3.188, -5.585], [-8.936, -6.376, -3.351], [-11.169, -11.288, -3.351], [-4.468, -6.376, -3.351], [-6.702, -11.288, -3.351], [-4.468, 0.0, -3.351], [-6.702, -4.912, -3.351], [-8.936, 0.0, -3.351], [-2.234, -4.912, -3.351], [-8.936, -7.841, -1.117], [-11.169, -9.564, -1.117], [-4.468, -7.841, -1.117], [-6.702, -9.564, -1.117], [-4.468, -1.464, -1.117], [-6.702, -3.188, -1.117], [-8.936, -1.464, -1.117], [-2.234, -3.188, -1.117], [-8.936, -6.376, 1.117], [-11.169, -11.288, 1.117], [-4.468, -6.376, 1.117], [-6.702, -11.288, 1.117], [-4.468, 0.0, 1.117], [-6.702, -4.912, 1.117], [-8.936, 0.0, 1.117], [-2.234, -4.912, 1.117], [-8.936, -7.841, 3.351], [-11.169, -9.564, 3.351], [-4.468, -7.841, 3.351], [-6.702, -9.564, 3.351], [-4.468, -1.464, 3.351], [-6.702, -3.188, 3.351], [-8.936, -1.464, 3.351], [-2.234, -3.188, 3.351], [-8.936, -6.376, 5.585], [-11.169, -11.288, 5.585], [-4.468, -6.376, 5.585], [-6.702, -11.288, 5.585], [-4.468, 0.0, 5.585], [-6.702, -4.912, 5.585], [-8.936, 0.0, 5.585], [-2.234, -4.912, 5.585], [-8.932, -7.861, 7.793], [-11.151, -9.605, 7.838], [-4.451, -7.885, 7.786], [-6.691, -9.598, 7.848], [-4.451, -1.426, 7.841], [-6.677, -3.143, 7.772], [-8.938, -1.463, 7.8], [-2.244, -3.183, 7.814], [-8.982, -6.311, 9.952], [-6.698, -4.95, 9.926], [-13.368, -12.744, 10.01], [-4.488, -6.452, 10.009], [-11.126, -11.327, 10.1], [-2.288, -4.899, 10.054], [-6.649, -11.292, 10.125], [-4.387, -0.08, 10.157], [-11.385, -9.307, 12.011], [-6.431, -3.166, 12.03], [-8.948, -7.877, 12.082], [-8.867, -1.667, 12.106], [-6.549, -9.429, 12.247], [-2.345, -3.161, 12.289], [-4.527, -7.55, 12.382], [-4.421, -1.333, 12.464], [-8.085, -0.756, 14.366], [-8.813, -6.685, 14.372], [-6.761, -4.861, 14.383], [-7.826, -10.774, 14.485], [-2.004, -5.037, 14.512], [-12.204, -10.909, 14.514], [-5.147, -0.411, 16.427], [-6.776, -12.295, 16.455], [-5.969, -6.394, 16.481], [-10.596, -10.518, 16.49], [-7.967, -1.357, 16.662], [-8.708, -7.257, 16.698], [-11.294, -8.291, 16.81], [-5.15, -8.927, 16.806], [-6.87, -3.904, 16.812], [-9.746, -4.673, 16.82], [-7.912, -9.844, 16.846], [-4.165, -11.393, 16.868], [-1.706, -2.135, 16.865], [-3.384, -5.408, 16.876], [-8.753, -3.009, 18.035], [-4.171, -7.254, 18.057], [-6.958, -8.118, 18.097], [-0.642, -0.419, 18.124], [-6.162, -2.136, 18.127], [-10.518, -6.414, 18.14], [-11.437, -12.342, 18.173], [-7.901, -5.546, 18.179], [-5.993, -10.615, 18.2], [-9.583, -8.943, 18.214], [-3.362, -1.253, 18.2], [-8.76, -11.471, 18.234], [-5.154, -4.704, 18.224], [-12.289, -9.791, 18.284], [-2.434, -3.848, 18.289], [-4.297, -2.956, 19.393], [-6.056, -6.401, 19.412], [-7.85, -1.297, 19.445], [-6.952, -12.329, 19.451], [-10.498, -10.667, 19.462], [-6.949, -3.844, 19.453], [-5.14, -8.895, 19.465], [-1.573, -2.08, 19.464], [-8.722, -7.253, 19.477], [-5.18, -0.471, 19.472], [-11.386, -8.069, 19.488], [-7.795, -9.8, 19.492], [-3.373, -5.558, 19.484], [-9.617, -4.701, 19.491], [-4.244, -11.516, 19.516], [-5.154, -8.942, 21.797], [-11.407, -8.095, 21.809], [-8.719, -7.251, 21.804], [-6.048, -6.411, 21.768], [-6.936, -12.353, 21.794], [-4.266, -11.514, 21.826], [-10.512, -10.658, 21.795], [-7.82, -9.796, 21.813], [-4.27, -2.98, 21.748], [-1.567, -2.128, 21.801], [-7.843, -1.294, 21.793], [-5.163, -0.447, 21.799], [-3.372, -5.562, 21.798], [-9.617, -4.694, 21.806], [-6.953, -3.838, 21.783], [-12.303, -9.802, 23.147], [-9.62, -8.955, 23.152], [-6.925, -8.099, 23.164], [-4.263, -7.249, 23.158], [-0.689, -0.446, 23.184], [-11.406, -12.348, 23.175], [-8.726, -11.501, 23.154], [-6.044, -10.65, 23.158], [-2.477, -3.84, 23.128], [-8.727, -2.989, 23.152], [-6.049, -2.146, 23.143], [-3.369, -1.297, 23.158], [-10.519, -6.396, 23.163], [-7.824, -5.542, 23.139], [-5.155, -4.693, 23.116], [-5.145, -8.953, 24.53], [-11.42, -8.108, 24.494], [-8.722, -7.248, 24.469], [-6.028, -6.38, 24.486], [-6.947, -12.343, 24.52], [-4.26, -11.484, 24.525], [-10.509, -10.646, 24.55], [-7.832, -9.811, 24.512], [-4.27, -3.0, 24.497], [-1.596, -2.151, 24.543], [-7.827, -1.299, 24.503], [-5.15, -0.447, 24.508], [-3.38, -5.53, 24.49], [-9.624, -4.678, 24.484], [-6.926, -3.84, 24.494]]}, "structure_relaxed_in_r2scan": {"lattice_angstrom": [[-8.936, 0.0, 0.0], [-4.468, -12.753, 0.0], [-3.882, -2.309, 44.15]], "species": ["Si", "Si", "Si", "Si", "Si", "Si", "Si", "Si", "Si", "Si", "Si", "Si", "Si", "Si", "Si", "Fe", "Fe", "Fe", "Fe", "Fe", "Fe", "Fe", "Fe", "Fe", "Fe", "Fe", "Fe", "Fe", "Fe", "Fe", "Si", "Si", "Si", "Si", "Si", "Si", "Si", "Si", "Si", "Si", "Si", "Si", "Zn", "Fe", "Te", "Te", "Te", "Zn", "Zn", "Te", "Te", "Te", "Te", "Cd", "Cd", "Te", "Cd", "Cd", "Zn", "Te", "Zn", "Te", "Zn", "Te", "Zn", "Te", "Te", "Cd", "Te", "Cd", "Te", "Cd", "Te", "Cd", "Zn", "Te", "Zn", "Te", "Zn", "Te", "Zn", "Te", "Te", "Cd", "Te", "Cd", "Te", "Cd", "Te", "Cd", "Zn", "Te", "Zn", "Te", "Zn", "Te", "Zn", "Te", "Te", "Cd", "Te", "Cd", "Te", "Cd", "Te", "Cd", "Zn", "Te", "Zn", "Te", "Zn", "Te", "Zn", "Te", "Te", "Cd", "Te", "Cd", "Te", "Cd", "Te", "Cd", "Zn", "Te", "Zn", "Zn", "Te", "Te", "Te", "Zn", "Cd", "Cd", "Te", "Te", "Cd", "Cd", "Te", "Te", "Zn", "Zn", "Te", "Te", "Te", "Te", "Te", "Zn", "Zn", "Fe", "Si", "Si", "Si", "Si", "Si", "Si", "Si", "Si", "Si", "Si", "Fe", "Fe", "Fe", "Fe", "Fe", "Fe", "Fe", "Fe", "Fe", "Fe", "Fe", "Fe", "Fe", "Fe", "Fe", "Si", "Si", "Si", "Si", "Si", "Si", "Si", "Si", "Si", "Si", "Si", "Si", "Si", "Si", "Si", "Si", "Si", "Si", "Si", "Si", "Si", "Si", "Si", "Si", "Si", "Si", "Si", "Si", "Si", "Si", "Fe", "Fe", "Fe", "Fe", "Fe", "Fe", "Fe", "Fe", "Fe", "Fe", "Fe", "Fe", "Fe", "Fe", "Fe", "Si", "Si", "Si", "Si", "Si", "Si", "Si", "Si", "Si", "Si", "Si", "Si", "Si", "Si", "Si"], "cartesian_positions_angstrom": [[-4.828, -4.967, -17.337], [-5.729, -2.324, -17.3], [-2.125, -4.092, -17.283], [-8.386, -11.729, -17.279], [-7.532, -5.8, -17.29], [-8.437, -3.211, -17.272], [-3.059, -1.512, -17.275], [-5.731, -10.893, -17.258], [-3.951, -7.515, -17.244], [-9.347, -9.155, -17.23], [-0.382, -0.703, -17.25], [-11.999, -10.042, -17.22], [-10.181, -6.643, -17.203], [-11.132, -12.583, -17.179], [-6.622, -8.318, -17.178], [-6.603, -4.074, -16.116], [-3.068, -5.773, -16.009], [-3.952, -3.227, -16.064], [-7.54, -10.058, -16.01], [-10.171, -10.873, -15.954], [-12.974, -11.751, -15.954], [-5.704, -6.59, -15.978], [-4.799, -0.667, -15.964], [-9.277, -4.888, -15.924], [-7.543, -1.579, -15.94], [-8.425, -7.44, -15.919], [-6.655, -12.614, -15.878], [-1.295, -2.391, -15.907], [-4.8, -9.199, -15.898], [-11.139, -8.36, -15.842], [-4.866, -4.903, -14.734], [-9.244, -9.159, -14.66], [-8.413, -11.703, -14.578], [-7.419, -5.71, -14.613], [-5.809, -10.799, -14.62], [-5.724, -2.356, -14.625], [-2.276, -4.069, -14.593], [-8.334, -3.252, -14.557], [-11.99, -10.166, -14.57], [-3.119, -1.63, -14.534], [-0.291, -0.705, -14.484], [-4.054, -7.488, -14.479], [-10.247, -6.606, -14.292], [-4.156, -3.355, -13.342], [-6.876, -11.296, -12.289], [-11.584, -11.07, -12.225], [-6.113, -4.863, -12.206], [-4.164, -6.815, -12.162], [-0.135, -0.188, -12.177], [-2.138, -4.884, -12.077], [-4.458, -1.283, -10.264], [-8.954, -7.657, -10.221], [-8.92, -1.51, -9.943], [-6.86, -9.437, -9.986], [-11.046, -9.455, -9.941], [-4.472, -7.937, -9.842], [-6.556, -3.045, -9.883], [-2.356, -3.01, -9.808], [-8.953, -6.474, -7.889], [-11.108, -11.306, -7.816], [-4.501, -6.317, -7.764], [-6.705, -11.286, -7.846], [-4.432, -0.076, -7.879], [-6.743, -4.915, -7.81], [-8.907, 0.058, -7.791], [-2.24, -4.934, -7.788], [-8.936, -7.841, -5.585], [-11.169, -9.564, -5.585], [-4.468, -7.841, -5.585], [-6.702, -9.564, -5.585], [-4.468, -1.464, -5.585], [-6.702, -3.188, -5.585], [-8.936, -1.464, -5.585], [-2.234, -3.188, -5.585], [-8.936, -6.376, -3.351], [-11.169, -11.288, -3.351], [-4.468, -6.376, -3.351], [-6.702, -11.288, -3.351], [-4.468, 0.0, -3.351], [-6.702, -4.912, -3.351], [-8.936, 0.0, -3.351], [-2.234, -4.912, -3.351], [-8.936, -7.841, -1.117], [-11.169, -9.564, -1.117], [-4.468, -7.841, -1.117], [-6.702, -9.564, -1.117], [-4.468, -1.464, -1.117], [-6.702, -3.188, -1.117], [-8.936, -1.464, -1.117], [-2.234, -3.188, -1.117], [-8.936, -6.376, 1.117], [-11.169, -11.288, 1.117], [-4.468, -6.376, 1.117], [-6.702, -11.288, 1.117], [-4.468, 0.0, 1.117], [-6.702, -4.912, 1.117], [-8.936, 0.0, 1.117], [-2.234, -4.912, 1.117], [-8.936, -7.841, 3.351], [-11.169, -9.564, 3.351], [-4.468, -7.841, 3.351], [-6.702, -9.564, 3.351], [-4.468, -1.464, 3.351], [-6.702, -3.188, 3.351], [-8.936, -1.464, 3.351], [-2.234, -3.188, 3.351], [-8.936, -6.376, 5.585], [-11.169, -11.288, 5.585], [-4.468, -6.376, 5.585], [-6.702, -11.288, 5.585], [-4.468, 0.0, 5.585], [-6.702, -4.912, 5.585], [-8.936, 0.0, 5.585], [-2.234, -4.912, 5.585], [-8.94, -7.863, 7.789], [-11.159, -9.606, 7.836], [-4.461, -7.893, 7.79], [-6.704, -9.604, 7.856], [-4.461, -1.425, 7.841], [-6.69, -3.136, 7.768], [-8.951, -1.463, 7.803], [-2.259, -3.182, 7.812], [-9.0, -6.29, 9.937], [-6.704, -4.955, 9.918], [-13.37, -12.742, 10.02], [-4.507, -6.474, 10.025], [-11.132, -11.324, 10.1], [-2.315, -4.9, 10.05], [-6.664, -11.303, 10.138], [-4.405, -0.091, 10.162], [-11.409, -9.291, 11.996], [-6.482, -3.172, 12.018], [-8.969, -7.886, 12.042], [-8.895, -1.661, 12.118], [-6.588, -9.425, 12.245], [-2.37, -3.144, 12.268], [-4.555, -7.557, 12.409], [-4.464, -1.345, 12.465], [-8.02, -0.822, 14.383], [-8.848, -6.788, 14.382], [-6.756, -4.882, 14.392], [-7.937, -10.799, 14.502], [-2.006, -5.028, 14.514], [-12.117, -10.964, 14.462], [-5.16, -0.4, 16.432], [-6.77, -12.322, 16.446], [-5.964, -6.43, 16.479], [-10.408, -10.444, 16.354], [-7.934, -1.344, 16.7], [-8.729, -7.275, 16.719], [-11.244, -8.312, 16.791], [-5.14, -8.958, 16.752], [-6.876, -3.881, 16.803], [-9.731, -4.661, 16.828], [-7.956, -9.828, 16.867], [-4.154, -11.356, 16.832], [-1.691, -2.143, 16.878], [-3.355, -5.42, 16.853], [-8.757, -2.999, 18.071], [-4.171, -7.272, 18.036], [-6.963, -8.109, 18.101], [-0.648, -0.412, 18.131], [-6.148, -2.128, 18.123], [-10.51, -6.42, 18.118], [-11.435, -12.341, 18.145], [-7.906, -5.53, 18.136], [-6.004, -10.618, 18.166], [-9.596, -8.941, 18.289], [-3.358, -1.262, 18.184], [-8.774, -11.479, 18.238], [-5.142, -4.718, 18.182], [-12.26, -9.805, 18.273], [-2.425, -3.86, 18.287], [-4.296, -2.974, 19.397], [-6.035, -6.4, 19.405], [-7.841, -1.28, 19.444], [-6.967, -12.331, 19.444], [-10.513, -10.677, 19.492], [-6.938, -3.849, 19.451], [-5.134, -8.916, 19.444], [-1.574, -2.087, 19.477], [-8.701, -7.24, 19.484], [-5.188, -0.47, 19.482], [-11.408, -8.073, 19.497], [-7.775, -9.805, 19.5], [-3.371, -5.585, 19.485], [-9.617, -4.705, 19.496], [-4.246, -11.503, 19.507], [-5.15, -8.941, 21.812], [-11.414, -8.092, 21.831], [-8.715, -7.24, 21.822], [-6.041, -6.398, 21.785], [-6.939, -12.347, 21.813], [-4.265, -11.504, 21.842], [-10.514, -10.654, 21.832], [-7.813, -9.793, 21.834], [-4.263, -2.983, 21.774], [-1.572, -2.125, 21.824], [-7.838, -1.281, 21.812], [-5.159, -0.44, 21.826], [-3.368, -5.554, 21.819], [-9.611, -4.691, 21.826], [-6.943, -3.836, 21.799], [-12.306, -9.801, 23.183], [-9.616, -8.948, 23.177], [-6.925, -8.094, 23.179], [-4.26, -7.247, 23.188], [-0.691, -0.439, 23.199], [-11.407, -12.344, 23.208], [-8.723, -11.495, 23.189], [-6.046, -10.644, 23.192], [-2.471, -3.835, 23.163], [-8.724, -2.981, 23.176], [-6.048, -2.14, 23.167], [-3.368, -1.294, 23.183], [-10.512, -6.39, 23.182], [-7.822, -5.535, 23.166], [-5.15, -4.688, 23.15], [-5.149, -8.946, 24.572], [-11.412, -8.1, 24.53], [-8.713, -7.243, 24.506], [-6.03, -6.384, 24.527], [-6.943, -12.344, 24.563], [-4.263, -11.485, 24.565], [-10.518, -10.641, 24.586], [-7.827, -9.797, 24.554], [-4.269, -2.996, 24.538], [-1.587, -2.144, 24.583], [-7.832, -1.297, 24.54], [-5.146, -0.45, 24.547], [-3.375, -5.532, 24.531], [-9.617, -4.677, 24.521], [-6.927, -3.839, 24.529]]}}], "notes_on_the_results": {"notes": ["the search could add or remove atoms at the chemical potentials given, as if from a reservoir, and the interface energy includes what that gained; had the two crystals been their only source, with pure elements left over or the alloy's proportions shifted, the same cells would give 1.91 J/m², or less if those elements reacted in turn"]}, "run_times": ["structure search with the learned potential PET-MAD, 4 runs (161 to 233 atoms): 1,097 to 1,381 s each on 16 vCPUs (AMD EPYC).", "r²SCAN relaxation in our DFT code, 2 runs (174 to 179 atoms): 282 to 370 s each on 16 vCPUs (AMD EPYC).", "r²SCAN single point in our DFT code (179 atoms): 1,281 s on 16 vCPUs (AMD EPYC).", "r²SCAN single point in our DFT code (174 atoms): 208 s on 16 vCPUs (AMD EPYC).", "r²SCAN relaxation in our DFT code (233 atoms): 432 s on 60 vCPUs (AMD EPYC).", "r²SCAN single point in our DFT code (233 atoms): 297 s on 60 vCPUs (AMD EPYC)."]}